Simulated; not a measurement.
{"title": "Diffusion of Mo through TiSi, by Ti vacancies", "series": ["Guests in TiSi, on the Ti site", "Mo in silicides, on a metal's site"], "method": "Plane-wave PAW DFT in our DFT code, in a neutral periodic cell of the ideal crystal, of fixed size, at 0 K, with no zero-point energy or spin–orbit coupling. The learned potential PET-MAD-S 1.6 proposed starting structures, and gives none of the values. r²SCAN relaxed them with quicker settings: a 2×2×2 k-mesh, a smearing of 0.2 eV, coarser grids, larger cores for a host's late metals, and plane waves that fade out around 390 eV. r²SCAN's energies are single points at those structures, on a 6×6×5 mesh (interpolated from a coarser one) with that cutoff at 450 eV and a search for lower electronic and magnetic states, and are extrapolated from a smearing of 0.1 eV to none. PBEsol, RPBE and optB86b-vdW gave single points on the coarse mesh, with spin only where r²SCAN has moments and with those structures stretched to each one's own lattice, and take r²SCAN's correction for the mesh.", "search": "The potential found 18 forms and tried 43 paths between them. r²SCAN then made 15 relaxations, screened the saddles that could matter by single points, and made 5 climbing-image elastic bands, from bent starts. No saddle's vibrations were calculated. The search allows one vacancy, within 5.8 Å of the guest, and at most one host atom on a wrong site, so it leaves out clusters of vacancies. This is diffusion through the perfect lattice, while in a real film grain boundaries are often much faster.", "definitions": "The migration barrier is the highest saddle of the lowest path found on which the guest can travel without end, over the defect's lowest form. The pair has to travel as a whole, so the vacancy must also get round the guest, or leave it and come back. A binding energy is positive where the two attract. The activation energies are the highest saddle over the lone guest on its site, with and without the cost of making the vacancy, and hold at low temperature while few guests are paired. But where a vacancy costs less than the binding energy, most guests on these sites are paired in equilibrium, so the one with equilibrium vacancies counts from the pair, and equals the migration barrier. Clusters aren't allowed for. A guest that prefers another sort of site has to pay that difference too. A removed host atom goes to a reservoir at either of two limits. Each is where the host meets that pure element (hexagonal close-packed Ti; diamond-cubic Si) or, if that comes first, where the other element's vacancies cost nothing. Each method has its own limits, which are named as in r²SCAN. These are outer bounds, which ignore antisites, the host's other compounds and any that the guest would form. A relaxation volume is by how much the defect would swell the crystal at a fixed shape (which the bulk modulus also assumes), and directions are on the conventional cell's three axes.", "known_errors": "Against measurements, the main method's activation energies with equilibrium vacancies, taken at a pure element's chemical potential or midway between the two and not at these records' narrower limits, were 51% off on average (2.25 eV, and at worst 101% too high, for Mo in MoSi₂) for 10 cases in TiC, ZrC, NbC, NiAl, MoSi₂, TiSi₂, CoSi₂ and TiN, and 9 were too high. That misses our mark for the values. The other functionals erred alike. The cell's size and the search's limits explain a part. The rest, which wasn't tested, is probably that real samples are off stoichiometry, and diffuse by clusters of defects or along boundaries. So diffusion in a real film may be many decades faster. The barrier wasn't checked apart from the other terms. In tests, a final mesh 1.6 times as dense moved 9 barriers by 0.01 eV on average (0.4% of their size, and 0.03 eV at most), and 21 vacancies' formation energies by 0.03 eV on average (1.4% of their size, and 0.13 eV at most). Cells of twice the size moved 14 barriers by 0.09 eV on average (3.0% of their size, and 0.39 eV at most), and 12 vacancies' formation energies by 0.07 eV on average (2.3% of their size, and 0.29 eV at most). VASP in our DFT code's place moved 7 barriers by 0.01 eV on average (0.3% of their size, and 0.02 eV at most), and 4 vacancies' formation energies by 0.01 eV on average (0.3% of their size, and 0.02 eV at most). The search can miss a lower path or form. Of 53 routes that a test searched again, twice as hard and with other potentials, 4 ended with a saddle or a resting form over 0.1 eV lower, and 2 with one that much higher, by up to 23% of the barrier. Binding energies are less sure in proportion. The denser mesh moved 7 of them by 0.03 eV on average (9% of their size, and 0.06 eV at most), and the larger cells moved 10 by 0.04 eV (10%, and 0.14 eV at most).", "host": {"name": "TiSi", "structure": "FeB type", "space_group": "Pnma (62)", "r²SCAN lattice constants, Å": [6.507, 3.631, 4.99], "r²SCAN bulk modulus, GPa": 155, "supercell": "96 sites, at least 11.91 Å from their images", "formation energy, eV per atom": {"r²SCAN": -0.81, "PBEsol": -0.85, "RPBE": -0.74, "optB86b-vdW": -0.77}, "r²SCAN mean Bader charges, e": {"Ti": 1.26, "Si": -1.26}, "r²SCAN chemical potentials, in eV from the pure elements'": {"Ti-rich": {"Ti": 0.0, "Si": -1.61}, "Si-rich": {"Ti": -1.61, "Si": 0.0}}}, "values": {"migration barrier, eV": {"r²SCAN": 3.89, "PBEsol": 3.92, "RPBE": 3.6, "optB86b-vdW": 3.75}, "vacancy's formation energy, eV": {"against pure Ti": {"r²SCAN": 3.43, "PBEsol": 3.44, "RPBE": 3.09, "optB86b-vdW": 3.26}, "Ti-rich": {"r²SCAN": 3.43, "PBEsol": 3.44, "RPBE": 3.09, "optB86b-vdW": 3.26}, "Si-rich": {"r²SCAN": 1.82, "PBEsol": 1.74, "RPBE": 1.61, "optB86b-vdW": 1.71}}, "activation energy with equilibrium vacancies, eV": {"Ti-rich": {"r²SCAN": 7.05, "PBEsol": 7.11, "RPBE": 6.45, "optB86b-vdW": 6.75}, "Si-rich": {"r²SCAN": 5.44, "PBEsol": 5.4, "RPBE": 4.97, "optB86b-vdW": 5.2}}, "binding energy of the lowest pair, eV": {"r²SCAN": 0.27, "PBEsol": 0.26, "RPBE": 0.25, "optB86b-vdW": 0.26}, "activation energy at a fixed concentration of vacancies, eV": {"r²SCAN": 3.62, "PBEsol": 3.67, "RPBE": 3.35, "optB86b-vdW": 3.49}, "r²SCAN binding energy of a pair 4.72 Å apart, partly with the quicker settings, eV": 0.07, "the path's highest hop that moves the guest": {"in which": "the guest moves 3.3 Å", "its top over the lowest pair, eV": {"r²SCAN": 3.89, "PBEsol": 3.92, "RPBE": 3.6, "optB86b-vdW": 3.75}}, "directions": "That barrier is for travel along [0 1 0] or any equivalent. A vacancy that goes further than 5.8 Å from the guest wasn't tried, and might open more directions at that barrier.", "migration barrier in all three dimensions (an upper bound), eV": {"r²SCAN": 4.12, "PBEsol": 4.14, "RPBE": 3.79, "optB86b-vdW": 3.97}, "agreement": "r²SCAN, PBEsol, RPBE and optB86b-vdW put the migration barrier from 3.60 to 3.92 eV, a spread of 8% of r²SCAN's value."}, "rates": {"about": "Each is log₁₀ of a rate in s⁻¹, as ν exp(−E/kT) with that functional's energy. ν is 4.2 THz, the frequency in a sine-shaped well of the limiting hop's r²SCAN height, length and mass. That leaves out the entropy and the number of equivalent hops, which can add two or more decades, and an error of 0.1 eV is 0.75 decades at 400 °C.", "one pair's passages over the highest saddle": {"100 °C": {"r²SCAN": -39.9, "PBEsol": -40.4, "RPBE": -36.0, "optB86b-vdW": -38.0}, "400 °C": {"r²SCAN": -16.5, "PBEsol": -16.8, "RPBE": -14.3, "optB86b-vdW": -15.4}, "800 °C": {"r²SCAN": -5.7, "PBEsol": -5.8, "RPBE": -4.3, "optB86b-vdW": -5.0}}}, "the lowest form, in r²SCAN": {"form": "The guest is on a site of Ti, 0.06 Å from its centre. Empty site: Ti (3.2 Å from the guest).", "guest's nearest atoms' distances, Å": {"Si": [2.53, 2.53, 2.55, 2.57, 2.57, 2.68, 2.72], "Ti": [3.2, 3.21, 3.21, 3.24, 3.27]}, "guest's Bader charge, e": 0.27, "guest's Bader volume, Å³": 16.8, "guest's moment, μB": 0.0, "relaxation volume, Å³": -4.8, "atoms around the guest (x y z from it, Å)": "Si 1.78 -1.80 0.06; Si -1.01 0.10 -2.32; Si 1.77 1.83 0.05; Si -1.46 -1.79 1.11; Si -1.51 1.83 1.00; Si -0.90 0.04 2.53; Si 2.34 0.02 -1.39; Ti 0.93 -1.80 2.47; Ti 0.90 -1.78 -2.52; Ti 0.92 1.84 2.47; Ti -2.34 -1.82 -1.30; Ti 0.92 1.85 -2.53; Ti 3.19 0.02 1.20"}, "the highest saddle, in r²SCAN": {"on a hop in which": "the guest moves 3.3 Å", "guest's nearest atoms' distances, Å": {"Si": [2.34, 2.38, 2.61, 2.63], "Ti": [2.62, 2.63]}, "guest's Bader charge, e": 0.03, "guest's Bader volume, Å³": 18.9, "guest's moment, μB": 0.0, "relaxation volume, Å³": 5.2, "atoms around the guest (x y z from it, Å)": "Si 0.73 -0.52 -2.16; Si 0.01 1.48 1.86; Si -2.46 -0.36 -0.81; Ti -1.82 -0.46 1.82; Ti -0.82 -2.35 -0.84; Si 0.18 -2.15 1.50; Si 0.63 -0.44 3.08; Ti 2.45 1.36 -1.97; Si 3.20 1.27 0.60"}, "path": {"about": "Energies here are r²SCAN's with the quicker settings, over form A, which is the lowest with the final ones. These hops can be repeated without end, and each round advances the guest by 1.82 Å along [0 1 0] on average.", "forms": {"A": {"energy, eV": 0.0, "form": "The guest is on a site of Ti, 0.06 Å from its centre. Empty site: Ti (3.2 Å from the guest)."}, "B": {"energy, eV": 0.08, "form": "The guest is on a site of Ti, 0.03 Å from its centre. Empty site: Ti (3.7 Å from the guest)."}, "C": {"energy, eV": 0.02, "form": "The guest is on a site of Ti, 0.03 Å from its centre. Empty site: Ti (3.3 Å from the guest)."}, "D": {"energy, eV": 0.14, "form": "The guest is on a site of Ti, 0.01 Å from its centre. Empty site: Ti (5.0 Å from the guest)."}}, "hops": [{"from": "A", "to": "B", "in which": "an atom of Ti moves 3.24 Å", "top, eV": 3.14}, {"from": "B", "to": "C", "in which": "an atom of Ti moves 3.29 Å", "top, eV": 3.56}, {"from": "C", "to": "D", "in which": "an atom of Ti moves 3.25 Å", "top, eV": 3.2}, {"from": "D", "to": "C", "in which": "an atom of Ti moves 3.25 Å", "top, eV": 3.2}, {"from": "C", "to": "B", "in which": "an atom of Ti moves 3.29 Å", "top, eV": 3.56}, {"from": "B", "to": "A", "in which": "an atom of Ti moves 3.24 Å", "top, eV": 3.14}, {"from": "A", "to": "A", "in which": "the guest moves 3.3 Å", "top, eV": 3.9}]}, "run_times": ["r²SCAN relaxation of the perfect supercell, in our DFT code (96 atoms): 67 s on 16 vCPUs (AMD EPYC).", "r²SCAN single points at the full cutoff, on the fine mesh with a search for lower electronic states, and on the coarse mesh, in our DFT code, 7 runs (95 to 96 atoms): 24 to 34 s each on one H100.", "single points in PBEsol, RPBE, optB86b-vdW, in our DFT code, 4 runs (95 to 96 atoms): 10 to 25 s each on one H100.", "relaxations of a reference crystal or molecule in each functional, in our DFT code, 8 runs (1 to 8 atoms): 5 to 63 s each on 8 vCPUs (AMD EPYC).", "a search for forms and paths with the learned potential PET-MAD-S 1.6, which only proposes structures (95 atoms): 312 s on 8 vCPUs (Intel Xeon).", "a stretch of the search for the lowest path, which is many r²SCAN relaxations and elastic bands, in our DFT code (95 atoms): 131 s on one H100.", "a search for single sites' forms with the learned potential PET-MAD-S 1.6, which only proposes structures, 2 runs (95 to 96 atoms): 67 to 288 s each on 4 vCPUs (Intel Xeon).", "r²SCAN relaxations of one site, in our DFT code, 2 runs (95 to 96 atoms): 77 to 136 s each on 8 vCPUs (AMD EPYC, AMD EPYC 9755)."]}